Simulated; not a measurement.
{"formula": "NaCl", "space_group": "Fm-3m", "property": "the electronic and static permittivities, Born charges and optical vibrations at Γ", "method": {"name": "the dielectric response, starting from the crystal as relaxed in r²SCAN", "program": "our DFT code", "run_in": "r²SCAN", "as_run": ["Our DFT code calculated the response to a field and the vibrations at Γ by perturbation theory in r²SCAN, for the relaxed crystal."], "by_quantity": ["birefringence: r²SCAN, of the electrons alone, at long wavelengths; in size", "refractive index: r²SCAN, of the electrons alone, at long wavelengths"], "in_general": "Perturbation theory gives the electronic permittivity and, except in most magnets, the Born charges. Where it can't take the ground state's functional, another stands in. Harmonic vibrations give the ions' part. Against measurements, r²SCAN's electronic permittivity was typically 5% off (HSE06's 2%), at worst 31% high or 66% low, and the top frequency 3%. Across 120 crystals, r²SCAN's static permittivity was typically 4% off below 20, and 21% above. Our DFT code gives the electrons' response and force constants. A repeat uses VASP. Our own scripts take slopes where runs give only forces or Berry phases, impose symmetry and sum rules, find the modes, and apply Gonze and Lee's formulas."}, "notes": ["Our DFT code calculated the response to a field and the vibrations at Γ by perturbation theory in r²SCAN, for the relaxed crystal."], "values": {"electronic_permittivity": 2.41, "static_permittivity": 5.5, "refractive_index": 1.554, "birefringence": 0, "lowest_optical_vibration_at_Γ_in_cm⁻¹": 174, "highest_vibration_at_Γ_without_the_longitudinal_shift_in_cm⁻¹": 174, "highest_vibration_at_Γ_with_the_longitudinal_shift_in_cm⁻¹": 262}, "structure": {"cell": {"a": 5.606}, "sites": [["Na", "4a", 0, 0, 0], ["Cl", "4b", 0.5, 0.5, 0.5]], "relaxed_in": "r²SCAN", "starting_structure": "a measured one from the Crystallography Open Database"}, "notes_on_the_results": {"notes": ["Electronic permittivity ε∞, with the ions held: 2.41. Well below the gap and above the vibrations, the mean gives a refractive index of 1.554.", "Born charges in e, as means over directions: Na +1.08, Cl −1.08.", "Static permittivity, with the ions free and the cell held: 5.49. The ions' part comes from the vibration at 174 cm⁻¹, whose kinetic energy is 61% Na and 39% Cl.", "Optical vibrations at Γ, without the longitudinal shift, in cm⁻¹: 174* (×3). Those marked * are infrared-active. With the field that a long polar wave brings, the highest frequency in any direction is 262 cm⁻¹."]}, "run_times": {"this_calculation": ["Our DFT code, r²SCAN DFPT Γ-point phonons, permittivity and Born charges with their ground state (2 atoms, 6×6×6 k-mesh): 14 s on 4 vCPUs (Intel Xeon)."]}}